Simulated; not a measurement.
{"formula": "Ba2CaBiO5", "space_group": "Cmc2_1", "property": "electric field gradients and quadrupole couplings", "method": {"name": "r²SCAN", "program": "dft", "known_error": "In our tests on 74 crystals, 83 quadrupole couplings of various elements lay typically 10% from the measured ones, and within 25% four times in five, though small ones can be far off."}, "notes": ["The gradients are for atoms at rest. Vzz is the tensor's principal value of largest size. A coupling is the size of eQVzz/h, for the isotope's tabulated quadrupole moment Q (Stone, IAEA, INDC(NDS)-0833, 2021, and for Bi arXiv:2503.19488). A site's number counts its element's sites in the structure's order. The gradients are calculated with harder PAW data than usual, which can change the gradients at elements other than Bi by about a tenth.", "Spin–orbit coupling is left out, which can move the gradients at and beside Bi. In our tests it moved some heavy elements' by next to nothing, and Bi's in Bi₂Se₃ by over half."], "caution": "The crystal's structure or ground state is in some doubt; see the notes after the results.", "structure": {"cell": {"a": 3.8, "b": 14.558, "c": 11.362}, "sites": [["Ba", "4a", 0, 0.1104, 0], ["Ba", "4a", 0, 0.1479, 0.4017], ["Ca", "4a", 0, 0.222, 0.6765], ["Bi", "4a", 0, 0.4682, 0.2284], ["O", "4a", 0, 0.0558, 0.6451], ["O", "4a", 0, 0.279, 0.0405], ["O", "4a", 0, 0.3234, 0.3054], ["O", "4a", 0, 0.3808, 0.689], ["O", "4a", 0, 0.4916, 0.9042]], "relaxed_in": "r²SCAN", "starting_structure": "a calculated one from the Alexandria database"}, "values": {"sites": {"Ba1": {"Vzz_1e21_V_per_m2": -13.4, "asymmetry": 0.14, "isotope": "137Ba", "quadrupole_coupling_size_MHz": 76.4, "highest_NQR_line_MHz": 38.3}, "Ba2": {"Vzz_1e21_V_per_m2": 7.92, "asymmetry": 0.34, "isotope": "137Ba", "quadrupole_coupling_size_MHz": 45.2, "highest_NQR_line_MHz": 23.0}, "Ca": {"Vzz_1e21_V_per_m2": 3.2, "asymmetry": 0.54, "isotope": "43Ca", "quadrupole_coupling_size_MHz": 3.15, "highest_NQR_line_MHz": 0.655}, "Bi": {"Vzz_1e21_V_per_m2": -19.8, "asymmetry": 0.63, "Vzz_axis": "towards a neighbouring O", "isotope": "209Bi", "quadrupole_coupling_size_MHz": 202, "highest_NQR_line_MHz": 32.6}, "O1": {"Vzz_1e21_V_per_m2": 11.5, "asymmetry": 0.43, "isotope": "17O", "quadrupole_coupling_size_MHz": 7.13, "highest_NQR_line_MHz": 2.07}, "O2": {"Vzz_1e21_V_per_m2": 1.68, "asymmetry": 0.57, "isotope": "17O", "quadrupole_coupling_size_MHz": 1.04, "highest_NQR_line_MHz": 0.295}, "O3": {"Vzz_1e21_V_per_m2": 6.73, "asymmetry": 0.46, "isotope": "17O", "quadrupole_coupling_size_MHz": 4.16, "highest_NQR_line_MHz": 1.2}, "O4": {"Vzz_1e21_V_per_m2": 6.36, "asymmetry": 0.02, "isotope": "17O", "quadrupole_coupling_size_MHz": 3.93, "highest_NQR_line_MHz": 1.18}, "O5": {"Vzz_1e21_V_per_m2": 10.2, "asymmetry": 0.44, "isotope": "17O", "quadrupole_coupling_size_MHz": 6.31, "highest_NQR_line_MHz": 1.83}}}, "ground_state": {"method": "r²SCAN", "program": "dft", "energy_above_hull_meV_per_atom": 113, "magnetic_order": "none"}, "notes_on_the_results": {"notes": ["By Löwdin's projections, Bi's p orbital along the axis of Vzz holds 0.58 electrons, and the two across it 0.58 each on average. These counts move charge from anions to cations, so they compare only between sites with like neighbours, and to about 0.03 electron. In our tests an imbalance of under 0.2 electron followed the gradient poorly.", "At Ba1, Ba2, Ca, O1, O2, O3, O4 and O5, a coarser mesh of k-points may change the gradient by up to a quarter, or by 0.04 × 10²¹ V/m² where it is small.", "The remaining notes are on the crystal's structure and ground state.", "By the formula's charges, its Bi has a partly filled s shell, so in the real crystal those ions may split into two valences and open a gap. In our tests BaBiO₃, SrBiO₃ and BiO₂ were metals with one Bi site, but had gaps in lower forms with two."]}, "run_times": {"this_property": ["r²SCAN single point with electric field gradients, 2 runs (18 atoms, 800 eV cutoff): 1.7 min (648 k-points) and 2.5 min (324 k-points) on 16 vCPUs.", "r²SCAN single point (18 atoms, 324 k-points): 38 s on 16 vCPUs (Intel Xeon).", "Together these used 78 vCPU-minutes."]}}